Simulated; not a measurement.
{"formula": "FeSe2", "space_group": "Pa-3", "property": "point defect", "of": {"defect": "Sb on Se's site"}, "method": {"name": "r²SCAN supercell at one k-point, searched from several starting structures in PBEsol, corrected for its size, and set against HSE06's band edges", "program": "VASP 6.6.1, with our DFT code for the band edges and the permittivity, and pydefect 0.10.1 for the correction", "known_error": "Twenty-four acceptors' levels were 0.26 eV from measured ones on average, and mostly too deep; formation energies were 0.5 eV off for Schottky and Frenkel pairs, nearly all in halides, and a like calculation of neutral oxygen vacancies was 0.8 eV off."}, "notes": ["Charges from +1 to −1 were calculated, in a supercell of 48 atoms whose images lie 10.0 Å apart. There, at one mean-value k-point, away from Γ, VASP relaxed eight defect structures with PBEsol, and then, with r²SCAN, the best at each charge that the defect held. A relaxation stops, often at its first step in the second functional, once it is predicted to gain under 4 meV more in the first or 8 meV in the second, and that gain is counted. One that runs out of steps may have up to 50 meV left. The size correction (after Kumagai and Oba) uses a static permittivity of 21, from our DFT code's perturbation theory with r²SCAN. That functional gives this crystal a direct gap of only 0.47 eV, so the permittivity is a rough one, from a coarse k-mesh that avoids the points of high symmetry.", "Only the nearest neighbours are listed, so longer bonds may be left out. HSE06 may make the gap of a non-magnetic compound of Fe far too wide, as it does pyrite's by over 1 eV, so levels may lie nearer one edge or both than is given. The edges' error also passes into the formation energies of charged states, and of those with a shallow or localised carrier.", "The remaining notes are on the crystal's structure and ground state.", "A real form can lie above another if it is made at high pressure or temperature. DFT can also misrank two forms, as r²SCAN puts rutile above anatase, and hcp Co above bcc."], "caution": "Some of these results are doubtful; see the notes after them.", "structure": {"cell": {"a": 5.771}, "sites": [["Fe", "4a", 0, 0, 0], ["Se", "8c", 0.3775, 0.3775, 0.3775]], "relaxed_in": "r²SCAN", "starting_structure": "a calculated one from the Materials Project"}, "values": {"host_band_gap_eV": 1.58, "stable_charges": [0, -1], "transition_levels": [{"charges": "0/-1", "above_valence_band_eV": 1.16, "below_conduction_band_eV": 0.43}], "formation_energy_with_fermi_level_at_valence_band_top_eV": {"0": 2.21, "-1": 3.37}, "formation_energy_with_fermi_level_in_mid_gap_eV": 2.21, "growth_for_these_energies": {"favours_the_defect": "most", "chemical_potentials_from_elements_at_0_K_eV": {"Sb": -0.72, "Se": 0.0}, "in_equilibrium_with": ["the phases into which the crystal would decompose, in its place", "elemental Se", "solid Sb₂Se₃ from the Materials Project"]}, "unpaired_electrons": {"0": 1, "-1": 0}, "capture_of_a_carrier": {"charge_before": -1, "captures": "hole", "zero_phonon_line_eV": 1.16, "relaxation_energy_eV": 0.04, "mean_phonon_energy_meV": null, "huang_rhys_factor": null, "classical_barrier_to_nonradiative_capture_eV": null, "emission_peak_if_radiative_eV": 1.11, "emission_width_at_300_K_eV": 0.11}}, "ground_state": {"method": "r²SCAN", "program": "our DFT code", "energy_above_hull_meV_per_atom": 52, "magnetic_order": "none"}, "notes_on_the_results": {"notes": ["Aligned by the mean electrostatic potential, HSE06's valence-band top lies 0.89 eV below r²SCAN's, and its conduction-band bottom 0.22 eV above r²SCAN's, whose gap is 0.47 eV with the supercell's settings. Unless it is said below, a deep level stays put while those edges move, so its depth changes by that edge's shift.", "At a charge of −1, it has 3 Fe at 2.48 Å and 1 Se at 2.58 Å, where Se had 3 Fe at 2.40 Å and 1 Se at 2.45 Å. At a charge of 0, with one unpaired electron and 53% of the atoms' spin on two Fe, it has 3 Fe at 2.47 Å and 1 Se at 2.62 Å, where Se had 3 Fe at 2.40 Å and 1 Se at 2.45 Å.", "These energies put the crystal 52 meV per atom above its competing phases of other formulas, so it is taken as level with them, which narrows the chemical potentials' range or fixes them.", "At a charge of −1 the defect can capture a hole from the valence-band top, which frees 1.16 eV. The atoms then move, by 0.6 amu^½ Å in mass-weighted distance, and give 0.04 eV to phonons, so the emission peaks at 1.11 eV. They relax too little within the cell for the phonons' energy to be told from noise, but by a classical estimate the band is 0.11 eV wide at half its height at 300 K. As it came, that energy is 30 meV, for a Huang–Rhys factor of 1.5, which is only for information. The two states' parabolas cross 6.9 eV up, which is the classical barrier to capture without light. Any error in HSE06's gap passes into these energies. With so little relaxation the barrier can't be told from noise either. In our tests in GaN, this method's emission peaks were 0.15 to 0.9 eV too low.", "No growth is in equilibrium with so unstable a crystal. Its own atoms' chemical potentials are on average 0.05 eV higher than those that are used, and one element's may be many times that, which would shift the formation energies, but not the levels.", "The remaining notes are on the crystal's structure and ground state.", "Another structure of this formula, a measured one (COD 9017436) in space group Pnnm, lies 31 meV per atom below the crystal.", "In r²SCAN, a gap as narrow as this crystal's is often half the real one, or less."]}, "run_times": {"this_property": ["Our DFT code, r²SCAN single point (12 atoms, 54 k-points): 8 s on 4 vCPUs (Intel Xeon).", "Our DFT code, HSE06 single point with band energies (12 atoms, 5×5×5 k-mesh, bands at 1 k-point): 2.2 min on 16 vCPUs (Intel Xeon).", "Our DFT code, r²SCAN single point with band energies (12 atoms, 5×5×5 k-mesh, bands at 4 k-points): 4 s on 4 vCPUs (AMD EPYC).", "Our DFT code, r²SCAN DFPT permittivity and Born charges with their ground state (12 atoms, 54 k-points): 4.0 min on 4 vCPUs (AMD EPYC).", "Our DFT code, r²SCAN DFPT Γ-point phonons with their ground state (12 atoms, 54 k-points): 12 min on 16 vCPUs (Intel Xeon).", "pydefect, finite-size charge corrections, 8 runs: 2 to 3 s each on 4 vCPUs (AMD EPYC), summing to 17 s.", "Its runs, timed or not, include those on the perfect crystal, and any on an element, but not those behind its hull of competing phases."]}}